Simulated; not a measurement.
{"formula": "Zr2Fe2Ga", "space_group": "P4/mbm", "property": "orbital make-up of the electronic states", "method": {"name": "r²SCAN, with Löwdin's projections of the states", "program": "our DFT code", "known_error": "In our tests on 61 crystals, our DFT code and VASP agreed within 0.05 eV on a centre and 1 point on a share nine times in ten, but another choice of orbitals often changes a share by 10 to 60% of itself, and typically moves a centre by 0.1 eV, or by 0.3 for an early metal's d and 0.7 for a metal's p."}, "notes": ["Our DFT code projects the states on free atoms' orbitals, made orthogonal by Löwdin's method, and our own script averages over energy, so counts and shares are approximate.", "A shell's centre is the mean energy of the middle 80% of its filled states, over all its element's atoms, and its marks are the means around their 10% and 90% points. Its count includes its share of the bonds, so a formally empty shell has one too.", "Energies are from the Fermi level, and states are counted down to −12 eV, or −17 for Zr 4d, Ga 4s and Ga 4p. A shell may have gaps between its marks, so its centre is a mean and needn't be a level. Weight in a distant band can pull a mark far out, and the centre too.", "Densities of states are of both spins, and are converged to about 5%, except beside narrow peaks and in dips. Those at the Fermi level are averaged over about 0.1 eV, so beside a steep edge they take in its tail.", "The rest of the states lies in shells that aren't named, such as most elements' outer s, or in no orbital, as between the atoms. Most metals' empty p shells aren't projected on, so their neighbours' counts and shares take in part of that weight.", "The remaining notes are on the crystal's structure and ground state.", "r²SCAN puts the magnetic metals Cr, Fe and Co too low in energy beside many of their compounds, so one that has been made can seem unstable, most of all where that element is among its competing phases.", "r²SCAN can give a metal moments that are too large, or that the real one lacks, and can choose the wrong order."], "values": {"filled_shells": {"Zr 4d": {"electrons_per_atom": 3.2, "centre_eV": -2.22, "lower_mark_eV": -4.6, "upper_mark_eV": -0.4}, "Fe 3d": {"electrons_per_atom": 6.8, "centre_eV": -2.51, "lower_mark_eV": -4.0, "upper_mark_eV": -0.8}, "Ga 4s": {"electrons_per_atom": 1.2, "centre_eV": -6.77, "lower_mark_eV": -8.0, "upper_mark_eV": -3.3}, "Ga 4p": {"electrons_per_atom": 2.6, "centre_eV": -2.63, "lower_mark_eV": -5.0, "upper_mark_eV": -0.6}}, "states_at_the_fermi_level_per_eV_per_atom": 0.83, "mean_states_per_eV_per_atom_in_ranges_from_the_fermi_level": {"−1.5 to 0 eV": 0.8, "−0.3 to 0 eV": 0.84, "0 to 0.3 eV": 0.77, "0 to 1.5 eV": 0.81}, "shares_at_the_fermi_level_percent": {"Zr 4d": 42, "Fe 3d": 37, "Ga 4p": 9, "the rest": 11}, "states_at_the_fermi_level_per_eV_per_atom_of_its_element": {"Zr 4d": 0.88, "Fe 3d": 0.77, "Ga 4s": 0.02, "Ga 4p": 0.39}}, "structure": {"cell": {"a": 6.93, "c": 3.512}, "sites": [["Zr", "4g", 0.1816, 0.6816, 0], ["Fe", "4h", 0.3858, 0.8858, 0.5], ["Ga", "2b", 0, 0, 0.5]], "relaxed_in": "r²SCAN", "starting_structure": "a guess, made by putting other elements into a known structure and scaling its cell"}, "ground_state": {"method": "r²SCAN", "program": "our DFT code", "energy_above_hull_meV_per_atom": 227, "magnetic_order": "ferromagnetic"}, "notes_on_the_results": {"notes": ["Within 1.5 eV of the Fermi level the density of states, per eV and atom and averaged over about 0.1 eV, is highest (1.26) at +1.45 eV. Within 1.5 eV of the Fermi level it is lowest (0.56) at +0.40 eV."]}, "run_times": {"this_property": ["Our DFT code, r²SCAN single point with density of states (10 atoms, 250 k-points, 1,900-point k-mesh for the density of states, spin-polarised): 45 s on 16 vCPUs (AMD EPYC)."]}}